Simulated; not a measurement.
{"formula": "Ba4Am3O10", "space_group": "I4/mmm", "property": "magnetic ordering temperature, exchange couplings and magnons", "method": {"name": "r²SCAN linear response, with a classical Monte Carlo", "program": "The DFT code and UppASD 6.0.2", "known_error": "Our tests had too few crystals with such spins to give its error, but a weak ferromagnet's temperature can be over ten times too high."}, "notes": ["These values belong to the calculated collinear order, which may well not be the real one, and another order would have others.", "The spins are turned slightly, with all the electrons free to relax, and the energy is mapped on E = −Σ J e·e over pairs of unit vectors, so a positive J favours parallel spins.", "The response is on a k-mesh of 288 points, with 182 empty bands and a smearing of 0.1 eV.", "The Curie–Weiss temperature is much rougher than an ordering temperature, and can have the wrong sign where couplings compete.", "An element's sites are numbered as they come in the structure.", "The remaining notes are on the crystal's structure and ground state.", "Nearly all the compounds of Am from which the hull is built are copies of like elements' compounds, so a missing competing phase is likelier than usual.", "A partly filled 5f shell has several states in r²SCAN, and a calculation can end in one that is up to 0.1 eV per atom above the lowest, with another gap and another ranking of the magnetic orders. In our tests against measurement, r²SCAN bound trivalent americium too weakly, by about 0.8 eV for each Am atom, and tetravalent by 0.4. So it can make americium divalent where it really isn't.", "r²SCAN can give a metal moments that are too large, or that the real one lacks, and can choose the wrong order."], "caution": "Some of these results are doubtful; see the notes after them.", "values": {"curie_temperature_K": null}, "structure": {"cell": {"a": 4.394, "c": 30.929}, "sites": [["Ba", "4e", 0, 0, 0.2956], ["Ba", "4e", 0, 0, 0.4295], ["Am", "2a", 0, 0, 0], ["Am", "4e", 0, 0, 0.1425], ["O", "4c", 0, 0.5, 0], ["O", "4e", 0, 0, 0.0725], ["O", "4e", 0, 0, 0.2133], ["O", "8g", 0, 0.5, 0.1416]], "relaxed_in": "r²SCAN", "starting_structure": "a guess, made by putting other elements into another crystal's structure, with its cell estimated from like compounds, by learned potentials and a fit to DFT's volumes"}, "ground_state": {"method": "r²SCAN", "program": "dft", "energy_above_hull_meV_per_atom": 21, "magnetic_order": "ferromagnetic", "kind_of_order_is_decided_in_this_method": false}, "notes_on_the_results": {"notes": ["Because of the f moments of Am, none of the figures below is given as a value.", "An oxide or a halide without a gap is often a false metal, whose couplings can be far from the real crystal's.", "In this calculation it is a metal. Its spins are Am1 5.12 and Am2 4.93 μB, with what they induce around them. The moment on O4 (0.10 μB) counts as induced, and not as a spin. Spin–orbit coupling is left out, and the functional describes the f moments of Am badly, so what follows may be far from the truth.", "The chief couplings in meV, each with the first atom's number of such neighbours: Am1–Am1 +2.2 (4 at 4.39 Å); Am2–Am2 +39.2 (4 at 4.39 Å), −0.9 (4 at 6.21 Å), −0.03 (4 at 7.34 Å); Am1–Am2 +33.5 (2 at 4.41 Å). They are chosen by strength, number and nearness, and the strongest left out is Am2–Am2 −3.1 (1 at 8.82 Å).", "All of one atom's couplings add up to: Am1 +68.7, Am2 +179 meV. The model fades them out between 7 and 14 Å, and each sum is of the faded ones, though the chief couplings are given whole.", "Cooled in UppASD, the model ends in a spiral or canted state, 0.08 meV per spin below this order. That gain is 0.1% of the cooled state's energy. In that state the Am2–Am2 pairs at 7.34 Å that are parallel in this order have a mean cosine of −0.88, and the Am2–Am2 pairs at 9.62 Å that are parallel in this order have a mean cosine of −0.88.", "In a classical Monte Carlo (UppASD) the cooled state orders at 304 K, against 618 K in mean field. That state isn't the collinear order that was calculated. In one direction its order has next to no stiffness, since its layers or chains are hardly coupled or since couplings cancel, and a lone layer or chain of such spins never quite orders. So the Monte Carlo's figure is only an estimate: the temperature at which the order spreads across the finite sample that was simulated, or across one of its layers. Whether and where the real crystal orders would depend on its anisotropy and on quantum fluctuations, which are left out. The Curie–Weiss temperature is +542 K.", "The remaining notes are on the crystal's structure and ground state.", "The ground state's moments on americium are the spins alone, without the orbital moments that spin–orbit coupling brings. The real moments on americium, and their order, may be quite different, or they may vanish.", "The magnetic order is undecided, since the lowest states are too close to rank with confidence.", "r²SCAN puts the filled 5f levels of americium too high and the empty ones too low, which can close a gap, and then makes its magnetic order unreliable. Such salts are usually insulators, so the real crystal may well have a gap."]}, "run_times": {"this_property": ["r²SCAN single point (17 atoms, 49 k-points, spin-polarised, light settings): 34 s on 4 vCPUs (Intel Xeon).", "r²SCAN single point with exchange couplings (17 atoms, 288 k-points, spin-polarised): 31 min on 16 vCPUs (Intel Xeon).", "UppASD, classical Heisenberg Monte Carlo temperature scan with the model's ground state and spin waves (3 spins and 181 couplings per cell, supercells of some thousands of spins): 65 s on 16 vCPUs (AMD EPYC).", "Together these used 8.5 vCPU-hours."]}}